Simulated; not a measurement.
{"step": "COH* → OH* + C*", "face": "Ru(10-15)", "about": "Part of a network of reactions for the thermal atomic layer deposition of Ru on itself. The slab was cut from the crystal at rev-vdW-DF2's lattice (a = 2.711, c = 4.276 Å), and is 7.2 Å thick, with its lowest 50% of atoms held. It has narrow (0001) terraces, between steps of both close-packed sorts. In rev-vdW-DF2's tests of this slab with Cl, CO and an adatom, a finer k-mesh than the energies' moved an energy of adsorption by up to 0.01 eV (0.6%), a wider cell (where the site was the same) by 0.01 eV (0.6%), and more held layers by 0.13 eV (7.0%), where the percentages are of those energies' mean size.", "method": "Plane-wave PAW DFT in our DFT code. rev-vdW-DF2 made the structures and vibrations, from starts that learned potentials proposed, and r²SCAN+rVV10, optB88-vdW and RPBE are single points on those structures. optB88-vdW is close kin to rev-vdW-DF2, so their agreement shows little, and RPBE has no dispersion, so it binds large fragments too weakly. A star marks what is adsorbed. Each fragment is alone in its cell on a clean face, where a film that grows is crowded and rough. Energies are electronic, with no zero-point energy unless they say so. The slab is Ru80, with its lowest 40 atoms held, in a cell of 1.35 nm² by 22.5 Å, with a dipole correction. Its k-mesh is 2×2 shifted for structures and 3×3 for energies, which are extrapolated from a Gaussian smearing of 0.2 eV. Each energy had a search for lower electronic states. rev-vdW-DF2's also tested for a magnet, and the other methods have spin only where it found one. Wavenumbers are with the slab held still, so by the reduced mass the stretch of a bond to one of its atoms is too low, by up to about half where that atom is much the lighter. Reactants and products are each at their lowest found, and apart, from runs that aren't among those timed here. Atoms count as bonded within 1.22 times the sum of their covalent radii plus 0.1 Å, and hollows of different stacking aren't told apart.", "search": "The learned potential PET-MAD began 18 scans and 40 guesses with the bonds half made, and refined the lowest, which it also tried at 24 other places. Another learned potential climbed from 32 copies of the lowest tops. DFT tried 3 of the lowest paths, and a lower one may exist. Moves between sites and conformers are taken to be faster than the step. One calculator jumped between all these structures, which is the likely cause of any warning on its trajectory's energy.", "known_errors": ["Against 15 barriers of small molecules on Ru, Rh, Ir and NiAl, derived from measurements (three are those of functionals that match molecular beams, one of them RPBE), the mean absolute error was 0.41 eV (46% of the mean size) in rev-vdW-DF2, 0.50 (55%) in r²SCAN+rVV10, 0.35 (39%) in optB88-vdW and 0.16 (18%) in RPBE. On average rev-vdW-DF2 put the 7 from the gas 0.56 eV (77%) too low, the 5 splittings on the surface 0.29 eV (31%) too low and the 3 recombinations 0.28 eV (22%) too high. In rev-vdW-DF2, 29 differences between them of over 0.2 eV (0.87 on average) were 58% off, and 86% had the right sign. So rev-vdW-DF2 missed our pass mark (0.2 eV and 25%, with differences under 50% off and 85% right in sign). RPBE met it. Trends between faces are barely tested. No measured case had a halogen, a precursor or a large ligand, or was on Mo or a silicide.", "A random 162 steps were searched again on PET-MAD alone, about three times as hard and from another seed. In rev-vdW-DF2 its top was over 0.1 eV lower (about 14% of a typical barrier) in 24, and that much higher in 11. Only 10 of the lower ones were converged saddles that lead to the products, and those were at most 0.5 eV lower.", "As a test of the program alone, VASP made r²SCAN+rVV10 single points on the same structures for 1099 steps of smaller fragments without spin. Its barriers differed from our DFT code's by a mean 0.004 eV (0.6% of their mean size), and by at most 0.03."], "outcome": "The top is a saddle that was converged on DFT's forces, with a negative curvature along its mode. DFT relaxations from its two sides gave the structures before and after it. Those could stop at 0.05 eV/Å, so either may be a shelf and no true minimum.", "top_above_the_reactants_eV": {"rev-vdW-DF2": 0.37, "r²SCAN+rVV10": 0.36, "optB88-vdW": 0.34, "RPBE": 0.52, "range": "0.18 eV, 45% of their mean size (0.03 eV without RPBE)"}, "reaction_energy_eV": {"rev-vdW-DF2": -0.94, "r²SCAN+rVV10": -1.07, "optB88-vdW": -0.94, "RPBE": -0.93, "range": "0.14 eV, 14% of their mean size (0.13 eV without RPBE)", "signs": "agree"}, "rates": {"about": "By transition-state theory, at kT/h over the highest in free energy of the top and the two sides, with no tunnelling, diffusion or count of equivalent paths. Where two fragments meet, a constant is per site, and is to be multiplied by both coverages. The adsorbate's atoms vibrate harmonically on a rigid slab, with imaginary modes and those under 50 cm⁻¹ raised to that, which understates the entropy of what is loosely bound.", "°C": [200, 300, 400], "forward": {"rev-vdW-DF2_zero_point_change_to_the_top_eV": -0.03, "rev-vdW-DF2_prefactor_over_the_top_at_300_°C_per_s": "1.9e+12", "log10_rate_constant_per_s": {"rev-vdW-DF2": [8.6, 9.3, 9.8], "r²SCAN+rVV10": [8.8, 9.4, 9.9], "optB88-vdW": [9.0, 9.6, 10.0], "RPBE": [7.1, 8.0, 8.7], "range": [1.9, 1.6, 1.3], "range_without_RPBE": [0.4, 0.3, 0.2]}}, "backward": {"rev-vdW-DF2_zero_point_change_to_the_top_eV": -0.01, "rev-vdW-DF2_prefactor_over_the_top_at_300_°C_per_s": "2.8e+12", "log10_rate_constant_per_s": {"rev-vdW-DF2": [-1.4, 1.0, 2.7], "r²SCAN+rVV10": [-2.6, 0.0, 1.9], "optB88-vdW": [-1.1, 1.3, 2.9], "RPBE": [-2.8, -0.1, 1.7], "range": [1.7, 1.4, 1.2], "range_without_RPBE": [1.5, 1.3, 1.0]}}}, "in_rev-vdW-DF2": {"apart": {"COH*": "C to 4 Ru", "C*": "C to 5 Ru", "OH*": "O to 2 Ru"}, "along_the_path": {"before": {"eV_against_the_top_on_the_structures_mesh": -0.32, "parting_C1–O2_Å": 1.38, "bonded": "C to 3 Ru"}, "top": {"eV_against_the_top_on_the_structures_mesh": 0.0, "parting_C1–O2_Å": 1.79, "bonded": "C to 3 Ru; O to 2 Ru"}, "after": {"eV_against_the_top_on_the_structures_mesh": -0.95, "parting_C1–O2_Å": 3.24, "bonded": "C to 3 Ru; O to 2 Ru"}}, "at_the_top": {"bonds_to_the_slab_Å": {"C1–Ru(s)": [1.97, 1.97, 1.97], "O2–Ru(s)": [2.24, 2.24]}, "own_bonds_Å": {"O2–H3": 0.98}, "bader_charge_e": -0.82, "bader_charges_e": {"C1": -0.39, "O2": -1.0, "H3": 0.57}, "work_function_eV": {"clean": 4.87, "with_it": 4.6}, "d_band_centre_of_the_bonded_atoms_when_clean_eV": -1.45, "largest_move_of_a_slab_atom_Å": 0.12, "wavenumbers_cm-1": "357i 185 337 443 471 492 531 719 3552", "structure_Å": "C1 0.00 0.00 -0.17; O2 1.29 0.14 1.06; H3 0.96 0.11 1.98; Ru(s) 0.22 1.45 -1.48; Ru(s) 0.52 -1.37 -1.48; Ru(s) -1.90 -0.20 -0.64; Ru(s) 2.49 1.63 -0.10; Ru(s) 2.79 -1.06 -0.10"}}, "run_times": ["a search for a fragment's poses with the learned potential PET-MAD (83 atoms): 185 s on 16 vCPUs (AMD EPYC).", "a search for a step's saddles with the learned potential PET-MAD (83 atoms): 815 s on 16 vCPUs (AMD EPYC).", "rev-vdW-DF2 search for a saddle and its ends in our DFT code, with the learned potential PET-MAD choosing the steps, 2 runs (83 atoms): 683 to 1,640 s each on 16 vCPUs (AMD EPYC, Intel Xeon).", "rev-vdW-DF2 relaxation of a slab in our DFT code (80 atoms): 45 s on 16 vCPUs (AMD EPYC).", "rev-vdW-DF2 single point on a slab in our DFT code, with a search for lower electronic states, 3 runs (80 to 83 atoms): 29 to 417 s each on 16 vCPUs (AMD EPYC).", "r²SCAN+rVV10 single point on a slab in our DFT code, with a search for lower electronic states, 2 runs (80 to 83 atoms): 156 to 651 s each on 16 vCPUs (AMD EPYC, Intel Xeon).", "optB88-vdW single point on a slab in our DFT code, with a search for lower electronic states, 2 runs (80 to 83 atoms): 54 to 88 s each on 16 vCPUs (AMD EPYC, Intel Xeon).", "RPBE single point on a slab in our DFT code, with a search for lower electronic states, 2 runs (80 to 83 atoms): 37 to 51 s each on 16 vCPUs (AMD EPYC).", "searches for saddles and their ends with a learned potential, and not DFT (83 atoms): 33 s on one shared H100.", "rev-vdW-DF2 force constants of an adsorbate by finite differences in our DFT code (83 atoms): 339 s on 16 vCPUs (AMD EPYC)."]}